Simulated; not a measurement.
{"formula": "BaPd3Zn2", "space_group": "P6/mmm", "property": "plasma frequency and Fermi velocity", "method": {"name": "r²SCAN", "program": "The DFT code and BoltzTraP2 26.3.1", "known_error": "In our tests on 28 metals, its plasma frequencies missed the measured ones by 13% in the median and were mostly too high, most of all in the magnets Fe and FeSn, at 1.7 and 2.6 times the measured."}, "notes": ["BoltzTraP2 interpolated the bands from 171 irreducible k-points. The sums over the Fermi surface are at 300 K, without spin–orbit coupling. The plasma frequency is Drude's, unscreened. All electrons are taken to have one mean free path λ, which isn't calculated. Correlations that make electrons heavier are left out."], "values": {"plasma_frequency_eV": 4.85, "rms_fermi_velocity_1e5_m_per_s": 7.82, "resistivity_times_mean_free_path_1e-16_ohm_m2": 17.1, "lowest_plasma_frequency_eV": 3.46, "highest_plasma_frequency_eV": 6.83, "resistivity_times_mean_free_path_along_best_axis_1e-16_ohm_m2": 9.54, "resistivity_times_mean_free_path_along_worst_axis_1e-16_ohm_m2": 28.4}, "structure": {"cell": {"a": 5.749, "c": 3.971}, "sites": [["Ba", "1a", 0, 0, 0], ["Pd", "3g", 0.5, 0, 0.5], ["Zn", "2c", "1/3", "2/3", 0]], "relaxed_in": "r²SCAN", "starting_structure": "a calculated one from the Alexandria database"}, "ground_state": {"method": "r²SCAN", "program": "dft", "energy_above_hull_meV_per_atom": 0, "magnetic_order": "none"}, "notes_on_the_results": {"notes": ["The plasma frequency is 3.46 eV in the ab plane and 6.83 along c, with a root mean square of 4.85. On their own k-mesh, these sums have 0.28 states per eV and atom at the Fermi level.", "The resistivity times λ is 28.4 × 10⁻¹⁶ Ω m² in the ab plane and 9.54 along c, with a harmonic mean of 17.1."]}, "run_times": {"this_property": ["r²SCAN single point with band energies, 2 runs (6 atoms, 490 k-points): 16 s (bands at 171 k-points) and 17 s (bands at 70 k-points) on 4 vCPUs (AMD EPYC).", "r²SCAN single point with band energies (6 atoms, 490 k-points, bands at 320 k-points): 18 s on 16 vCPUs (AMD EPYC).", "BoltzTraP2, band interpolation and Boltzmann transport, 2 runs (6 atoms, 3 bands): 6 s (70 irreducible k-points) and 6 s (171 irreducible k-points) on 4 vCPUs (Intel Xeon).", "Together these used 7.8 vCPU-minutes."]}}